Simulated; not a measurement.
{"formula": "Ni5Rh2Zn", "space_group": "Fmmm", "property": "magnetic ground state among collinear orders", "method": {"name": "r²SCAN", "program": "dft", "known_error": "On metals of V to Ni other than oxides and halides in our tests, it told rightly whether a magnet has a net moment or is an antiferromagnet in 82 of 96, made strong magnets' net moments 14% too large on average, and gave moments to 13 of 22 that have no magnetic order. Its competing phases and elements may have used any of our builds. Put on one zero, their energies agreed within 0.13 meV per atom in nine of ten, but about one magnetic run in fifty ended in another state."}, "notes": ["The moments are spins alone, and a site's is that within a sphere whose radius is about 0.4 of its atom's shortest bond.", "A label such as Ni1 counts that element's sites, in the structure's order.", "Moments that are too large can reverse the polarisation's sign, as they do in iron.", "In our tests r²SCAN made most magnetic metals' net moments too large, a few by over half. A weak moment can be several times too large, and even a large one may not be real."], "caution": "Some of these results are doubtful; see the notes after them.", "values": {"magnetic_order": "ferromagnetic", "kind_of_order_is_decided_in_this_method": true, "net_moment_μB_per_formula_unit": 4.97, "magnetisation_T": 0.62, "site_moments_μB": {"Ni1": 0.76, "Ni2": 0.76, "Rh": 0.78, "Zn": -0.04}, "spin_polarisation_at_fermi_level_percent": -41, "list_of_orders": [{"order": "parallel spins", "energy_meV_per_magnetic_atom": 0}, {"order": "spins opposed in half of the Ni1–Rh pairs at 2.49 Å, all of the Ni2–Ni2 pairs at 2.50 Å, none of the Ni2–Rh pairs at 2.53 Å, half of the Ni1–Ni2 pairs at 2.54 Å and none of the Ni2–Ni2 pairs at 2.58 Å", "energy_meV_per_magnetic_atom": 46}, {"order": "spins opposed in none of the Ni2–Ni2 pairs at 2.50 Å, none of the Ni1–Ni2 pairs at 2.54 Å and 1/3 of the Ni2–Ni2 pairs at 2.58 Å (0.6 μB on Ni and 0.1 μB on Rh)", "energy_meV_per_magnetic_atom": 51}]}, "structure": {"cell": {"a": 5.157, "b": 7.193, "c": 10.162}, "sites": [["Ni", "4a", 0, 0, 0], ["Ni", "16j", 0.25, 0.25, 0.1232], ["Rh", "8i", 0, 0, 0.2447], ["Zn", "4b", 0, 0, 0.5]], "relaxed_in": "r²SCAN", "starting_structure": "a calculated one from the Alexandria database"}, "ground_state": {"method": "r²SCAN", "program": "dft", "energy_above_hull_meV_per_atom": 60}, "notes_on_the_results": {"notes": ["By their coarse meshes of k-points, the list's energies can be several meV off.", "The polarisation is averaged over about 0.1 eV, and is negative since it favours the minority spin.", "This is the lowest state found from 28 collinear starts. The list's distances and energies, per Ni or Rh atom, are from rougher runs with fewer k-points, on the structure relaxed from parallel spins. With the two compared states relaxed and with the full k-points, the best other state lies 45 meV per Ni or Rh atom higher. The list leaves out further states, from +61 up.", "The ground state leaves out spin–orbit coupling, which is strong on Rh, and can change or remove the moments, and with them the order and any gap."]}}